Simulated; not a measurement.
{"material": "amorphous Ge₂₈Se₃₈S₃₄", "family": "selector and phase-change alloys", "design": {"base": "Ge", "second": "Se", "second_percent": 38, "third": "S", "third_percent": 34, "fourth": null, "fourth_percent": 0}, "nominal_atomic_percent": {"Ge": 28.0, "S": 34.0, "Se": 38.0}, "method": "One cell of this glass, which learned potentials quenched from the melt and DFT then relaxed. One cell's values scatter about the glass's. The melts were cooled under a load, which was chosen to bring six trial glasses near their measured densities. So fast a quench leaves more disorder than a real glass has, and the composition may really crystallise or unmix. VASP then calculated the cells in r²SCAN+rVV10 at one k-point, without spin. A cell counts as relaxed if no force is over 0.15 eV/Å. A learned potential proposes how the ions follow a strain or a field, and directions in which it slides are pinned. That can leave one cell's modulus a fifth too high. The moduli are Voigt's averages, an upper bound. Neighbours are counted within 0.4 Å of the sum of their covalent radii but not across four-membered rings, and their means are over the atoms. The mean bond length averages each kind of bond's median. The formation energy is from the elements' crystals and molecules, whose runs had their own cutoff and k-meshes, with no correction. The electrons' responses are plain r²SCAN's. The spectrum is of independent electrons on a finer mesh, with the empty bands raised by HSE06's shift. Tauc's line is fitted where α is 100,000 to 400,000 per cm. The index is at 1550 nm, from that spectrum alone. The index leaves out the defects' absorption, below the Tauc gap or under 0.25 eV in r²SCAN. A nearly gapless cell's index can be a fifth from the others'.", "check_against_measurements": {"summary": "Against measurements on chalcogenide films and glasses, this method's mean error, and its root-mean-square error in a change, were: density 3% low and 4% (32 cases, and 1 with no value); Young's modulus 14% low and 20% (32 cases); index 7% high and 11% (18 cases); dielectric constant κ 4% high and 24% (8 cases, and 2 with no value); Tauc gap 22% low and 29% (27 cases). Over amorphous materials of all sorts, they were 1% high and 2% for 50 bond lengths, and 1% high and 13% for 53 coordination numbers. Between like materials the Tauc gap did no better than predicting no change. There were too few cases to judge dielectric constant κ. No formation energy or thermal conductivity was compared.", "properties": {"density": {"bar": "met", "least_change_taken_as_resolved": "10%"}, "Young's modulus": {"bar": "missed, with an error in a change of 20%, against a bar of 13% and 44% for predicting no change", "least_change_taken_as_resolved": "22%"}, "refractive index": {"bar": "missed, with an error in a change of 11%, against a bar of 3.5% and 22% for predicting no change", "least_change_taken_as_resolved": "13%"}, "mean bond length": {"bar": "missed, with an error in a change of 2.7% among films, against a bar of 2% and 22% for predicting no change", "least_change_taken_as_resolved": "4%"}, "mean coordination number": {"bar": "missed, with an error in a change of 13% (15% among films), against a bar of 10% and 69% for predicting no change", "least_change_taken_as_resolved": "17%"}}, "failed": {"Tauc gap, between like materials": "an error in a change of 29%, against a bar of 9% and 24% for predicting no change"}}, "atoms_in_the_cell": {"Ge": 28, "S": 34, "Se": 38}, "density_g_per_cm3": 3.339, "youngs_modulus_gpa": 13.269, "mean_coordination": 2.56, "mean_bond_length_angstrom": 2.299, "formation_energy_ev_per_atom": -0.206, "bulk_modulus_gpa": 9.423, "shear_modulus_gpa": 5.243, "failures": [], "structure_from_the_learned_potential": {"cubic_cell_side_angstrom": 14.457, "positions_angstrom": {"Ge": [[7.816, 0.44, 12.785], [0.641, 5.176, 9.871], [1.875, 2.146, 11.063], [6.106, 14.252, 7.28], [2.584, 11.049, 8.626], [2.082, 8.401, 9.781], [8.919, 0.689, 6.948], [11.133, 9.97, 6.886], [13.207, 10.132, 4.013], [8.139, 8.476, 13.311], [12.951, 12.651, 5.279], [11.448, 1.269, 4.292], [13.421, 4.067, 3.657], [10.763, 9.351, 14.02], [11.438, 0.477, 12.282], [6.808, 1.432, 1.479], [5.879, 4.113, 3.312], [8.096, 8.122, 7.478], [2.715, 4.705, 3.983], [13.603, 9.459, 0.471], [5.338, 6.615, 5.722], [0.793, 13.498, 10.358], [5.705, 13.359, 0.653], [4.187, 5.61, 9.219], [8.813, 6.111, 10.559], [11.263, 6.918, 8.356], [9.338, 2.414, 10.12], [12.336, 2.103, 0.876]], "S": [[11.93, 11.867, 3.445], [0.147, 1.162, 10.086], [5.111, 13.987, 5.279], [1.21, 4.149, 11.762], [10.852, 5.048, 1.959], [7.654, 13.826, 1.676], [11.981, 8.703, 5.217], [2.044, 10.44, 10.724], [4.004, 10.871, 4.344], [14.119, 2.601, 2.118], [9.622, 9.654, 12.132], [8.029, 4.18, 9.732], [13.52, 12.328, 11.194], [0.979, 9.972, 13.768], [7.725, 7.874, 9.7], [4.299, 3.279, 4.632], [5.205, 7.543, 14.099], [9.033, 8.823, 0.875], [10.965, 0.885, 2.15], [14.376, 8.985, 2.526], [6.148, 13.405, 12.898], [7.933, 0.736, 10.575], [12.036, 11.043, 0.252], [0.242, 11.258, 5.236], [9.624, 0.169, 4.909], [6.045, 9.209, 13.063], [11.023, 6.112, 10.427], [11.695, 9.042, 8.811], [7.56, 2.695, 3.131], [3.631, 8.118, 0.741], [8.052, 13.17, 7.484], [4.646, 3.986, 10.703], [2.051, 9.111, 7.649], [8.917, 10.079, 6.799]], "Se": [[6.955, 2.01, 7.087], [12.421, 7.667, 13.927], [4.863, 13.694, 9.224], [11.885, 13.539, 10.365], [0.778, 4.062, 5.181], [4.528, 0.78, 1.504], [0.132, 7.364, 10.636], [5.979, 8.722, 6.517], [3.772, 2.295, 9.607], [4.938, 11.424, 8.559], [7.016, 5.993, 4.17], [4.226, 7.626, 10.418], [1.334, 12.968, 8.101], [10.62, 1.662, 8.243], [3.234, 6.931, 4.679], [2.564, 4.355, 1.628], [13.34, 4.081, 8.711], [11.207, 4.061, 0.035], [2.644, 13.339, 11.894], [9.523, 6.376, 6.797], [1.841, 7.94, 13.829], [2.471, 0.948, 13.009], [4.862, 4.642, 1.198], [7.348, 2.477, 13.868], [3.036, 11.752, 2.55], [13.492, 0.452, 5.235], [11.673, 12.238, 7.217], [11.586, 3.477, 5.06], [13.342, 0.73, 13.672], [8.217, 6.132, 12.856], [5.75, 5.132, 7.512], [4.592, 11.281, 0.875], [9.804, 13.957, 13.676], [12.703, 6.071, 2.607], [2.169, 5.315, 8.078], [13.105, 5.9, 7.25], [5.832, 12.047, 4.561], [11.113, 2.745, 11.613]]}}, "structure_relaxed_by_dft": {"cubic_cell_side_angstrom": 14.495, "positions_angstrom": {"Ge": [[7.831, 0.472, 12.822], [0.632, 5.204, 9.912], [1.872, 2.171, 11.093], [6.159, 14.318, 7.151], [2.479, 11.084, 8.596], [2.071, 8.434, 9.793], [8.981, 0.7, 6.985], [11.156, 9.997, 6.914], [13.268, 10.169, 4.039], [8.141, 8.519, 13.305], [12.987, 12.681, 5.328], [11.495, 1.262, 4.334], [13.472, 4.041, 3.705], [10.777, 9.388, 14.072], [11.458, 0.495, 12.348], [6.824, 1.415, 1.477], [5.892, 4.039, 3.395], [8.111, 8.146, 7.49], [2.707, 4.613, 4.056], [13.628, 9.538, 0.49], [5.346, 6.562, 5.772], [0.772, 13.563, 10.41], [5.713, 13.385, 0.618], [4.187, 5.614, 9.281], [8.833, 6.125, 10.575], [11.275, 6.944, 8.386], [9.385, 2.43, 10.17], [12.329, 2.105, 0.899]], "S": [[11.96, 11.892, 3.49], [0.13, 1.192, 10.098], [5.444, 14.059, 5.033], [1.191, 4.173, 11.807], [10.936, 5.029, 2.021], [7.673, 13.837, 1.651], [12.058, 8.726, 5.265], [2.113, 10.473, 10.738], [4.096, 10.928, 4.324], [14.137, 2.579, 2.14], [9.664, 9.675, 12.15], [8.024, 4.174, 9.812], [13.586, 12.408, 11.373], [0.938, 10.097, 13.783], [7.753, 7.902, 9.721], [4.316, 3.207, 4.733], [5.151, 7.611, 14.004], [9.015, 8.834, 0.851], [10.949, 0.915, 2.193], [14.429, 9.025, 2.535], [6.179, 13.44, 12.903], [8.009, 0.716, 10.607], [12.014, 11.093, 0.324], [0.266, 11.306, 5.259], [9.705, 0.114, 4.964], [6.052, 9.27, 13.023], [11.053, 6.094, 10.449], [11.666, 9.077, 8.866], [7.604, 2.652, 3.14], [3.632, 8.201, 0.672], [8.083, 13.231, 7.541], [4.662, 4.004, 10.785], [1.984, 9.107, 7.651], [8.934, 10.093, 6.766]], "Se": [[7.028, 2.048, 7.068], [12.472, 7.727, 13.997], [4.758, 13.809, 8.994], [11.901, 13.509, 10.5], [0.776, 3.943, 5.249], [4.539, 0.754, 1.527], [0.132, 7.396, 10.676], [6.001, 8.7, 6.487], [3.818, 2.296, 9.691], [4.796, 11.529, 8.314], [7.053, 5.902, 4.262], [4.223, 7.673, 10.405], [1.137, 12.959, 8.14], [10.672, 1.692, 8.282], [3.253, 6.854, 4.683], [2.588, 4.233, 1.709], [13.361, 4.129, 8.726], [11.244, 4.074, 0.062], [2.765, 13.482, 11.758], [9.542, 6.388, 6.831], [1.842, 8.092, 13.773], [2.454, 0.943, 13.023], [4.858, 4.746, 1.352], [7.285, 2.5, 13.896], [3.074, 11.779, 2.545], [13.547, 0.437, 5.265], [11.716, 12.259, 7.273], [11.643, 3.467, 5.125], [13.355, 0.731, 13.743], [8.222, 6.169, 12.87], [5.755, 5.109, 7.581], [4.566, 11.32, 0.812], [9.815, 14.075, 13.774], [12.801, 6.055, 2.652], [2.179, 5.3, 8.13], [13.123, 5.94, 7.268], [5.99, 12.015, 4.461], [11.166, 2.769, 11.665]]}}, "run_times": ["melt and quench on a learned NEP in LAMMPS, and an anneal on PET-MAD-S 1.6, 6 runs (100 atoms): 1,090 to 1,375 s each on 4 vCPUs (AMD EPYC).", "r²SCAN+rVV10 relaxation in VASP, 6 runs (100 atoms): 460 to 8,746 s each on 16 vCPUs (AMD EPYC, Intel Xeon).", "r²SCAN response to a field in VASP, 4 runs (100 atoms): 1,530 to 2,996 s each on 16 vCPUs (AMD EPYC, Intel Xeon).", "r²SCAN+rVV10 force constants in VASP, 4 runs (100 atoms): 611 to 1,040 s each on 16 vCPUs (AMD EPYC, Intel Xeon).", "r²SCAN+rVV10 elastic constants in VASP, 6 runs (100 atoms): 942 to 2,350 s each on 16 vCPUs (AMD EPYC, Intel Xeon).", "HSE06 levels in VASP, 4 runs (100 atoms): 159 to 281 s each on 16 vCPUs (AMD EPYC, Intel Xeon).", "r²SCAN optical spectrum in VASP, 4 runs (100 atoms): 774 to 1,112 s each on 16 vCPUs (AMD EPYC)."]}